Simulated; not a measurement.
{"property": "core-level binding energies and their shifts (XPS)", "surface": "hydroxylated wurtzite ZnO(10-10), with 3.0 terminal OH, 3.0 bridging OH and 3.0 H₂O per nm²", "species": "What this step leaves on the surface.", "step": "First ligand exchange, on hydroxylated wurtzite ZnO(10-10), with 3.0 terminal OH, 3.0 bridging OH and 3.0 H₂O per nm²: MgCp₂ binds at O–H and loses Cp as CpH", "equation": "O–H* + MgCp₂ → O–Mg(C₅H₅)* + CpH", "notation": "A star marks what is bound to the surface. Cp is cyclopentadienyl.", "molecules": ["MgCp₂, bis(cyclopentadienyl)magnesium", "CpH, cyclopentadiene"], "structure_from": "r²SCAN+rVV10 in our DFT code relaxed it, after a search with a learned potential. In that functional the step's energy is -1.30 eV, where a negative one is downhill. That doesn't show that the step occurs, and the product may have lower forms.", "series": ["Core levels after a step on several surfaces: MgCp₂ binds at X–H and loses Cp as CpH, changing the surface"], "slab": "The slab was cut from the bulk crystal, with 4 bilayers, of which the lowest 2 are held. Water was partly split on it, at places that were sought with the learned potential PET-MAD and ranked in r²SCAN+rVV10. Its back has the same ending, which is held too. Here its cell has 80 O, 64 Zn, 36 H, Mg and 5 C in all, on 1.34 nm², which makes 0.75 of the added species per nm².", "definition": "A binding energy is the energy that takes one electron out of that atom's core shell, with the other electrons relaxed and the nuclei held, as in the main line of an X-ray photoelectron spectrum (XPS). It counts from the clean face's vacuum level, with the substrate's own lines held where they are on the clean face, as spectra are aligned in practice. A measured spectrum counts from the sample's Fermi level, and so lies several eV lower, so it's the distances between the lines here, the substrate's included, that compare with one. A shift is this line less the other, so that a positive one is a higher binding energy. Its initial-state part is the change in the depth of the shell's Kohn–Sham level without a hole, and its final-state part is the rest, which is negative where the hole is better screened. Satellites, multiplets and vibrations are left out.", "method": "Plane-wave PAW DFT in VASP 6.6.1, in r²SCAN, HSE06 and PBEsol, all on that one structure, with a cutoff of 450 eV, real-space projectors, Gaussian smearing of 0.05 eV, the Γ point, and the Coulomb kernel cut off across the vacuum. The PAW files are O, Zn, H, Mg_GW and C. Each energy is the difference of two self-consistent total energies, with and without the hole (ΔSCF). The hole is spherical and has no spin, and the rest of the core is frozen. The runs have no spin. The electron leaves the slab. Our own classical correction turns the thin slab, with a hole in every cell, into a thick solid with one hole. It treats the hole as a charge in a layered dielectric (after Komsa and Pasquarello, Phys. Rev. Lett. 110, 095505, 2013), whose permittivity is the slab's own answer to a field in r²SCAN. With a hole the bands' fillings are held, with few or no empty bands, so VASP's warnings of too few bands and of their order are expected. The energy is minimised until a step gains under 3 meV, or for at most 16 steps (twice, if those still gain over 30), in PBEsol from the ground state's orbitals, and then in each other functional from the last one's. That aims at the state which grows out of the ground state, though where the hole pulls an empty level down, electrons can drift into it. Charges are Bader's, from critic2, and count the hole's own. They're only a rough guide to a shift, since a hole makes its atom's basin swell, and the border between two atoms of one element moves easily. So a species' gain of Bader electrons overstates what the hole draws from the slab, most of all where its atom is bonded to the surface. A bond here is a distance within about 0.4 Å of the sum of two covalent radii.", "scale": "The calculation gives only differences, so each functional is made to match one measured line of each element, which no shift depends on: Mg 2p3/2 at 49.5 eV from the Fermi level in magnesium (as given by the X-Ray Data Booklet), with HSE06 made to match r²SCAN on MgCp2 gas instead; C 1s at 290.84 eV in CH4 gas (as given by Wang and Chong, 2025); O 1s at 539.9 eV in H2O gas (as given by Ozaki et al., 2016); Zn 2p3/2 at 1021.8 eV from the Fermi level in zinc (as given by the X-Ray Data Booklet), with HSE06 made to match r²SCAN on ZnMe2 gas instead. ", "known_errors": "Our lab check was on OH, water and small molecules on oxides, half of them on TiO₂. r²SCAN missed 14 measured shifts between two lines of one element in one sample by 0.30 eV on average, or 11% of their mean size (HSE06 by 0.31 eV and PBEsol by 0.29 eV), and by 1.1 at most, and had the right sign in 14 of the 14 of 0.2 eV or more. It missed 4 distances between lines of unlike elements by 0.34 eV on average, or 0.16% (HSE06 by 0.26 eV and PBEsol by 0.53 eV), and by 0.5 at most. That met our own marks. It had no case like this one, with such a species on this sort of substrate, so these values' errors may be larger. The scale of Mg and Zn is set in a metallic crystal, and carries over to other materials less well. On such scales r²SCAN's binding energies of gases were off from measurements by -0.1 to +0.1 eV for Sn, -1.2 to -0.3 eV for Ti, -1.1 to -0.3 eV for Cr, +0.3 to +0.4 eV for Fe and +0.2 to +0.9 eV for Co (at most 0.3%), and no other element was tested. A distance between such a line and another element's has that error too, and shifts between like compounds should be surer. On the molecules by which we chose the PAW files, r²SCAN's shifts differed on average from those of all-electron PySCF, whose whole core relaxes, by 0.29 eV for Mg (12%; 4 molecules; 0.07 eV in the final-state part alone), 0.05 eV for C (1%; 10 molecules; 0.03 eV in the final-state part alone), 0.03 eV for O (2%; 8 molecules; 0.05 eV in the final-state part alone) and 0.14 eV for Zn (6%; 3 molecules; 0.29 eV in the final-state part alone). In tests on a few insulators and semiconductors, a line moved by 0.03 eV on average and 0.16 at most with the holes twice as far apart, at the same coverage (21 holes, in PBEsol); by 0.03 eV on average and 0.10 at most with a thicker slab (9 holes, in PBEsol); by 0.01 eV on average and 0.08 at most with a finer k-mesh (15 holes, in PBEsol); by 0.03 eV on average and 0.13 at most with a cutoff of 600 eV and exact projectors (9 holes, in r²SCAN). Between our thin slabs of one compound, the distance of the substrate's own lines from each other varies by up to about 0.4 eV (0.7 in SrTiO₃). No shift of a surface species from a free molecule was checked against measurements, and such a one also has the error of the face's vacuum level. The lines are for this coverage, and include the field of the species in the other cells. In three PBEsol tests outside metals, a quarter of the coverage moved a line by 0.14 to 0.37 eV, or 14 to 27% of the species' change to the vacuum level. A line also depends on its structure: bonds 0.02 Å shorter moved one molecule's Hf 4f by 0.22 eV.", "doubts_on_the_structure": ["Each line's atom is described by its bonds in the structure that was used."], "substrate": {"about": "Its own lines are of a hole on one atom near the clean slab's middle, which is only 6 Å under its outermost atoms, moved by their initial-state shifts to the mean of that element's atoms there.", "binding_energy_eV": {"Zn 2p3/2": {"r²SCAN": 1025.69, "HSE06": 1025.85, "PBEsol": 1025.55}, "O 1s": {"r²SCAN": 534.95, "HSE06": 534.95, "PBEsol": 535.05}}, "electronic_permittivity_in_the_slab's_middle_in_r²SCAN": 4.3, "change_of_the_vacuum_level_from_the_clean_face's_in_r²SCAN_eV": 0.5}, "lines": [{"line": "Mg 2p3/2", "atom": "Mg1", "which_is": "Mg in C5H5Mg, bonded to 5 C, and to 3 O of the surface", "atoms_like_it_with_itself": 1, "bond_lengths_ang": {"C": [2.36, 2.38, 2.44, 2.46, 2.5], "surface O": [1.96, 2.09, 2.15]}, "height_over_the_clean_face's_outermost_heavy_atom_ang": 0.4, "binding_energy_eV": {"r²SCAN": 54.81, "HSE06": 54.94, "PBEsol": 54.56}, "shifts": [{"from": "free MgCp2's Mg bonded to 10 C", "eV": {"r²SCAN": -1.85, "HSE06": -1.72, "PBEsol": -1.94}, "initial-state_part_in_r²SCAN_eV": -1.06, "final-state_part_in_r²SCAN_eV": -0.79}], "in_r²SCAN": {"bader_charge_without_and_with_the_hole_e": [1.68, 2.24], "species'_gain_of_bader_electrons_with_the_hole": 0.24, "correction_for_the_hole's_images_already_included_eV": 2.94}}, {"line": "C 1s", "atom": "C2", "which_is": "C in C5H5Mg, bonded to H, 2 C and Mg", "atoms_like_it_with_itself": 5, "bond_lengths_ang": {"H": [1.08], "C": [1.42, 1.42], "Mg": [2.36]}, "height_over_the_clean_face's_outermost_heavy_atom_ang": 1.8, "binding_energy_eV": {"r²SCAN": 288.27, "HSE06": 288.36, "PBEsol": 288.31}, "shifts": [{"from": "free MgCp2's C bonded to H, 2 C and Mg", "eV": {"r²SCAN": -1.7, "HSE06": -1.65, "PBEsol": -1.77}, "initial-state_part_in_r²SCAN_eV": -0.69, "final-state_part_in_r²SCAN_eV": -1.01}], "in_r²SCAN": {"bader_charge_without_and_with_the_hole_e": [-0.24, -1.3], "species'_gain_of_bader_electrons_with_the_hole": 0.11, "range_of_the_like_atoms'_initial-state_shifts_from_this_one_eV": [-0.04, 0.06], "correction_for_the_hole's_images_already_included_eV": 3.12}}, {"line": "O 1s", "atom": "O3", "which_is": "surface O bonded to H and Zn, and to Mg of the species", "atoms_like_it_with_itself": 1, "bond_lengths_ang": {"H": [0.96], "Zn": [1.93], "species Mg": [1.96]}, "height_over_the_clean_face's_outermost_heavy_atom_ang": 0.1, "binding_energy_eV": {"r²SCAN": 536.04, "HSE06": 536.02, "PBEsol": 536.0}, "shifts": [{"from": "the substrate's own line", "eV": {"r²SCAN": 1.08, "HSE06": 1.07, "PBEsol": 0.95}, "initial-state_part_in_r²SCAN_eV": -0.45, "final-state_part_in_r²SCAN_eV": 1.53}], "in_r²SCAN": {"bader_charge_without_and_with_the_hole_e": [-1.36, -0.82], "correction_for_the_hole's_images_already_included_eV": 2.84}}, {"line": "O 1s", "atom": "O4", "which_is": "surface O bonded to H and Zn, and to Mg of the species", "atoms_like_it_with_itself": 1, "bond_lengths_ang": {"H": [0.96], "Zn": [1.98], "species Mg": [2.15]}, "hydrogen_bonds": ["accepted from O, 1.75 Å from the H"], "height_over_the_clean_face's_outermost_heavy_atom_ang": -0.1, "binding_energy_eV": {"r²SCAN": 536.4, "HSE06": 536.39, "PBEsol": 536.34}, "shifts": [{"from": "the substrate's own line", "eV": {"r²SCAN": 1.44, "HSE06": 1.44, "PBEsol": 1.29}, "initial-state_part_in_r²SCAN_eV": 0.17, "final-state_part_in_r²SCAN_eV": 1.27}], "in_r²SCAN": {"bader_charge_without_and_with_the_hole_e": [-1.34, -0.87], "correction_for_the_hole's_images_already_included_eV": 2.83}}, {"line": "O 1s", "atom": "O5", "which_is": "surface O bonded to 3 Zn, and to Mg of the species", "atoms_like_it_with_itself": 1, "bond_lengths_ang": {"Zn": [1.96, 1.96, 1.98], "species Mg": [2.09]}, "height_over_the_clean_face's_outermost_heavy_atom_ang": -1.4, "binding_energy_eV": {"r²SCAN": 535.06, "HSE06": 535.07, "PBEsol": 535.13}, "shifts": [{"from": "the substrate's own line", "eV": {"r²SCAN": 0.11, "HSE06": 0.12, "PBEsol": 0.09}, "initial-state_part_in_r²SCAN_eV": -0.06, "final-state_part_in_r²SCAN_eV": 0.17}], "in_r²SCAN": {"bader_charge_without_and_with_the_hole_e": [-1.33, -0.83], "correction_for_the_hole's_images_already_included_eV": 2.69}}], "agreement_of_the_functionals": {"shifts_whose_sign_they_agree_on": 4, "shifts_whose_sign_they_disagree_on": 0, "other_shifts_within_0.1_eV_of_zero_in_one_or_more": 1, "their_mean_span": "0.13 eV, or 11% of the shifts' mean size"}, "clean_face's_top_atoms'_binding_energies_in_r²SCAN_eV": ["O bonded to H and Zn, 0.0 Å deep: 536.17", "O bonded to 2 H and Zn, 0.0 Å deep: 537.30", "O bonded to H and 3 Zn, 1.6 Å deep: 536.60", "O bonded to 3 Zn, 1.6 Å deep: 534.72", "O bonded to 4 Zn, 2.6 Å deep: 534.95"], "structure": {"about": "In Å, with z along the outward normal. The atoms with lines are numbered, and the rest of the species and the slab's nearest atoms follow.", "cell_ang": [[12.903, 0.0, 0.0], [0.0, 10.392, 0.0], [0.0, 0.0, 27.0]], "atoms": ["Mg1 0.00 0.00 0.00", "C2 -0.59 -1.75 1.46", "O3 1.06 1.63 -0.27", "O4 -1.90 0.89 -0.45", "O5 0.52 -0.93 -1.80", "C 1.24 -0.52 2.06", "C 0.83 -1.71 1.43", "C -1.04 -0.59 2.13", "C 0.08 0.18 2.49", "H 2.26 -0.19 2.20", "H 1.47 -2.48 1.03", "H -1.22 -2.56 1.11", "H -2.07 -0.35 2.36", "H 0.07 1.12 3.02", "H 0.95 2.29 0.42", "H -2.35 0.98 0.40", "H -2.51 -0.56 -1.22", "Zn 0.68 2.34 -2.03", "Zn -0.93 -0.36 -2.98", "Zn 0.57 -2.88 -1.92", "Zn 2.11 -0.34 -2.82", "Zn -2.49 2.10 -1.90", "H -0.61 -4.19 -0.17", "H -2.98 -4.09 0.34", "H 3.42 1.15 0.25", "O 0.35 -4.19 -0.40", "O -2.36 -4.21 -0.38", "O -2.62 -1.09 -2.05", "H 3.63 -3.96 0.43", "O -0.91 1.60 -2.97", "O 2.27 1.61 -2.96", "O 4.15 1.05 -0.37", "O 0.62 4.26 -2.03", "O -1.01 -3.56 -2.95", "O 2.20 -3.52 -2.86", "Zn 3.85 2.15 -1.93", "O 3.82 -1.02 -1.97", "O -0.99 -1.00 -4.80"]}, "run_times": ["the ground state of a slab in VASP, in PBEsol and then r²SCAN and then HSE06, with its answer to a field (186 atoms): 3,718 s on 16 vCPUs (Intel Xeon).", "a core hole of a slab in VASP, in PBEsol and then r²SCAN and then HSE06, 5 runs (186 atoms): 2,598 to 3,698 s each on 16 vCPUs (AMD EPYC, Intel Xeon)."]}